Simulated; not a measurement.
{"formula": "LaCoCuGa2", "space_group": "P4/nmm", "property": "magnetocrystalline anisotropy and orbital moments", "method": {"name": "r²SCAN with spin–orbit coupling, in the projected form, by second variation, summed by tetrahedra", "program": "dft", "known_error": "On 20 ferromagnetic metals in our tests, given their measured structures and orders, it had the measured easy direction for 16 and the anisotropy constant within a factor of two for 10, but another order can reverse its sign. r²SCAN has no unique form for spins that can tilt. On 60 random magnets with small cells, in the DFT code but with smearing, older PAW data and coarser k-meshes, the spin–orbit part in its multicollinear form, which we trust less, differed from the projected form's by a median of 21%, and had the other sign for 6. In the projected form, second variation came within 10% of self-consistent runs for 56 of the 58 of those that had both."}, "notes": ["In the calculated order, spins are opposed in all of the Co–Co pairs at 3.69 Å and in none at 4.39 Å. The real crystal's pattern can be another.", "The anisotropy is for 0 K, and includes the dipolar energy. We haven't tested the orbital moments against measurements.", "The remaining notes are on the crystal's structure and ground state.", "r²SCAN puts the magnetic metals Cr, Fe and Co too low in energy beside many of their compounds, so one that has been made can seem unstable, most of all where that element is among its competing phases.", "r²SCAN can give a metal moments that are too large, or that the real one lacks, and can choose the wrong order."], "values": {"anisotropy_constant_MJ_per_m3": -0.19, "anisotropy_energy_meV_per_magnetic_atom": -0.1, "easy_plane_at_right_angles_to": "c", "direction_is_clear_of_the_k_point_error": true, "orbital_moments_μB": {"spins along c": {"Co": 0.096, "Cu": 0.0}, "spins along a": {"Co": 0.1, "Cu": -0.002}}}, "structure": {"origin_choice": 2, "cell": {"a": 4.386, "c": 9.345}, "sites": [["La", "2c", 0.25, 0.25, 0.2403], ["Co", "2c", 0.25, 0.25, 0.6068], ["Cu", "2a", 0.75, 0.25, 0], ["Ga", "2b", 0.75, 0.25, 0.5], ["Ga", "2c", 0.25, 0.25, 0.8614]], "relaxed_in": "r²SCAN", "starting_structure": "a calculated one from the Open Quantum Materials Database"}, "ground_state": {"method": "r²SCAN", "program": "dft", "energy_above_hull_meV_per_atom": 124, "magnetic_order": "antiferromagnetic"}, "notes_on_the_results": {"notes": ["Spin–orbit coupling is added to the collinear state by second variation. In r²SCAN the spin moments within atomic spheres are Co ±1.29 μB.", "The spins lie in the plane at right angles to c. Along c they cost 0.104 meV per magnetic atom more, so K = −0.186 MJ/m³, to within about 0.033 from the k-points and how they are summed.", "In meV per magnetic atom, the energy along a less that along c is made of −0.065 from spin–orbit coupling in second variation with smearing, −0.037 from removing the smearing and −0.002 from the dipolar fields between the atoms (without a sample's shape). Half the change in each element's spin–orbit energy is La −0.081, Co −0.048, Cu +0.054, Ga +0.011. That splits what two elements cause together equally between them, and would add up to the first part if second order were exact. The shares leave out what removing the smearing adds, so they are at best a rough guide to which element causes the anisotropy.", "Orbital moments are means over a site's atoms, projected on orthogonalised (Löwdin) atomic orbitals, in second variation, and positive where parallel to the atom's spin.", "The dipolar part is summed over the spin density of the run without spin–orbit coupling. It leaves out each atom's field on itself, taking an atom to be all the points that lie nearest to it.", "In its projected form, r²SCAN sees the spin density only along the direction that is being tested, so a tilt of the spins away from that direction has no exchange field.", "The finest k-mesh has 800 points. The directions' energies are summed on it by tetrahedra, which have no smearing but converge more slowly with the k-mesh. The density, the spin and orbital moments and the elements' shares have a Gaussian smearing of 0.1 eV. The PAW data and the cutoff, of 561 eV, are the defaults of the DFT code."]}, "run_times": {"this_property": ["r²SCAN single point (20 atoms, 100 k-points, spin-polarised): 21 s on 8 vCPUs (Intel Xeon).", "NumPy and SciPy, dipolar sum over the spin density: 7 s on 8 vCPUs (Intel Xeon).", "r²SCAN single point with force-theorem magnetic anisotropy, continued from the converged state, 2 runs (20 atoms, 100 k-points, spin-polarised): 5.0 min and 5.2 min (800-point k-mesh for the non-self-consistent bands) on 8 vCPUs (Intel Xeon).", "Together these used 85 vCPU-minutes."]}}